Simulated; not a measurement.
{"material": "amorphous SiO₂/largely crystalline HfO₂ with an oxide layer of 75% In and 25% Ta", "family": "dipole layers between amorphous silica and largely crystalline hafnia", "design": {"dopant": "Ta", "codopant": "In", "share": 75}, "added_cations_1e14_per_cm2": {"In": 5.44, "Ta": 1.81}, "method": "Learned potentials made this structure. NEP89 quenched the two films, and PET-MAD relaxed them, and then, with every mass set to 25 u, melted the middle of the stack at 5000 K, held it at 3200 K for 4.5 ps, cooled it to 1400 K in 9 ps and then to 100 K, and relaxed it. r²SCAN at 500 eV (PAW, Γ point, dipole correction) then relaxed it for up to 12 steps, towards 0.12 eV/Å. Atoms tagged 0 stayed where the potentials put them, and those tagged 2 moved as one body. The undoped stacks' and crystalline oxides' values were calculated beforehand in the DFT code, with the same PAW files. A threshold shift is the vacuum step of a blank, which is the same stack with a layer of HfO₂, less this stack's.", "check_against_measurements": "This method missed its check: for six elements, differences between mean shifts were 0.32 V off, where 0.25 was allowed and predicting no change gives 0.44. That supports a large change's direction, and not its size. The other quantities are unchecked. No measured shift was compared for In.", "limits": "There is no silicon channel, gate metal or fixed charge, and the layer was put at the interface by hand. The potentials have no explicit long-range electrostatics. PET-MAD's energies favour large dipoles more than r²SCAN's do, so it probably exaggerates differences between layers. The slab's free faces can set its gap. The melt's height is fixed by an assumed volume for each oxide, which the added thickness mostly repeats.", "note": "This is one small glass. Its step scatters from glass to glass by 0.6 to 1.2 V, depending on the layer, so only the mean of many is a prediction. A state's shares are as the DFT code divides it among the atoms, and another division would give other shares.", "zero_of_the_shifts": "The blank only adds HfO₂ to HfO₂, which should shift nothing, yet its vacuum step lies 0.26 ± 0.05 V from that of the stack with no layer, for an unknown cause. So the zero of these shifts is unsure by about that much, and those from the blank were mostly more negative than the measured ones. This layer's mean shift is negative from the blank and positive from the stack with no layer, so the calculation doesn't show which way it moves a threshold.", "threshold_shift_of_all_cells_V": {"mean": -0.159, "standard_error": 0.066, "cells": 127, "mean_from_the_stack_with_no_layer": 0.106}, "r2SCAN": {"vacuum_step_hafnia_less_silica_eV": -0.826, "slab_gap_eV": 2.728, "highest_filled_state_shares": {"Si": 0.02, "O": 0.95, "Hf": 0.01, "In": 0.02, "Ta": 0.0}, "lowest_empty_state_shares": {"Si": 0.04, "O": 0.5, "Hf": 0.0, "In": 0.43, "Ta": 0.03}, "threshold_shift_V": -1.015, "largest_force_left_eV_per_angstrom": 0.115, "dopants": {"In": {"effective_coordination_number": 4.45, "oxygen_bond_angstrom": 2.106, "share_of_its_oxygens_on_Si": 0.5, "share_of_its_oxygens_on_Hf": 0.46}, "Ta": {"effective_coordination_number": 4.77, "oxygen_bond_angstrom": 1.936, "share_of_its_oxygens_on_Si": 0.36, "share_of_its_oxygens_on_Hf": 0.45}}, "Si_O_Si_bridges": 39, "oxygens_on_one_Si": 17, "O_O_bonds": 0}, "structure_from_the_learned_potentials": {"cell_angstrom": [10.5, 10.5, 29.0], "elements": "Si O O O O Si Si O O O Si O Si O O Si Si O Si Si O O O O O O O Si O O Si O O O O O O O Si O Si Si O O Si O Si O O O O Si O O O O Si O O O Si O O Si O O Si O O Si Si Si O O O O Hf O O Hf Hf O O O O O Hf O O O O O Hf O O O Hf O O O O O O Hf O O Hf Hf Hf O O O O O Hf O O Hf Hf Hf O O Hf O O Hf O O O O Hf Hf O O Hf O Hf O Hf Hf O Hf Hf O O O In In O O In O O In In O O O O Ta In O O O Ta O", "tags": "1111101001001000110101010100110100111100100110101001001000011110010110111121112112111211121211222122111121221212211111122222212121221122221222221111111111111111111111", "positions_angstrom": [[1.14, 2.079, 12.769], [6.243, 5.637, 11.6], [1.033, 5.222, 15.456], [10.162, 8.829, 12.469], [0.559, 3.006, 11.521], [1.683, 9.349, 5.818], [9.338, 6.711, 9.614], [3.358, 4.165, 8.414], [4.925, 0.256, 5.576], [8.065, 7.169, 12.997], [9.61, 0.079, 6.003], [5.833, 0.377, 8.043], [3.834, 0.555, 13.28], [0.012, 7.313, 8.695], [5.95, 8.423, 5.246], [5.747, 9.278, 8.313], [7.295, 2.3, 9.651], [5.373, 5.587, 18.39], [7.364, 8.308, 6.091], [7.424, 2.923, 13.96], [2.105, 6.207, 7.662], [1.688, 4.986, 10.158], [8.967, 1.576, 5.825], [0.322, 0.976, 13.534], [4.511, 8.769, 7.367], [5.517, 8.607, 9.754], [7.072, 8.589, 7.674], [4.584, 9.181, 5.773], [5.169, 0.343, 12.369], [2.526, 1.114, 12.063], [1.116, 0.447, 8.123], [8.278, 4.271, 13.502], [8.209, 4.13, 6.515], [3.106, 8.949, 5.095], [8.62, 7.791, 10.535], [3.712, 4.831, 16.468], [5.977, 3.175, 9.126], [4.39, 7.626, 11.975], [8.014, 2.541, 6.747], [8.266, 6.064, 8.415], [8.683, 8.418, 12.104], [0.682, 6.831, 7.29], [0.907, 7.991, 6.212], [7.561, 9.607, 12.204], [4.145, 8.055, 10.486], [1.533, 2.036, 8.108], [6.775, 0.503, 12.003], [8.243, 2.182, 8.319], [1.709, 3.223, 13.805], [2.145, 10.183, 7.13], [6.48, 2.259, 6.339], [2.65, 0.448, 10.458], [10.131, 0.107, 7.56], [10.202, 5.732, 6.634], [7.386, 1.666, 12.938], [7.892, 6.78, 5.921], [8.597, 5.654, 6.865], [3.987, 2.076, 7.148], [8.492, 9.428, 5.683], [9.74, 5.405, 10.488], [1.521, 4.866, 13.948], [3.612, 6.712, 9.634], [6.941, 0.918, 10.436], [5.31, 1.259, 6.78], [0.48, 10.253, 5.124], [3.425, 1.663, 9.698], [3.064, 2.584, 8.346], [1.229, 0.146, 9.718], [3.163, 9.702, 13.81], [2.675, 5.5, 8.981], [8.52, 8.336, 16.256], [0.499, 4.636, 11.21], [5.994, 3.761, 13.883], [9.1, 2.867, 18.024], [1.994, 9.287, 22.091], [5.63, 8.142, 18.049], [5.715, 6.386, 16.483], [1.742, 7.678, 14.821], [8.993, 9.287, 22.09], [0.328, 9.539, 18.308], [1.932, 6.814, 19.762], [3.745, 8.961, 23.904], [3.658, 7.884, 19.796], [1.684, 7.938, 17.665], [7.326, 7.997, 19.917], [1.99, 1.315, 21.89], [0.224, 4.085, 18.62], [3.606, 5.383, 20.215], [3.908, 7.405, 16.099], [5.494, 4.036, 22.09], [7.248, 0.185, 20.25], [8.994, 4.039, 22.093], [5.533, 6.909, 19.832], [0.298, 0.168, 20.146], [3.743, 1.268, 23.844], [0.242, 6.52, 23.854], [3.745, 10.4, 22.373], [0.273, 5.412, 20.238], [7.244, 6.519, 23.849], [1.995, 4.039, 22.088], [8.992, 0.242, 18.365], [2.134, 0.04, 18.3], [3.794, 0.213, 20.276], [5.482, 1.628, 19.776], [0.246, 3.709, 23.903], [0.24, 7.975, 19.813], [5.493, 7.815, 23.48], [0.243, 10.402, 22.374], [7.266, 4.171, 18.337], [7.242, 3.709, 23.905], [1.85, 5.518, 18.15], [0.243, 8.963, 23.903], [8.991, 1.315, 21.893], [0.219, 2.721, 20.083], [3.708, 4.128, 18.545], [7.409, 7.218, 16.082], [0.188, 10.382, 16.369], [8.991, 1.613, 19.83], [9.006, 6.808, 19.717], [8.993, 7.815, 23.48], [8.995, 6.566, 21.896], [3.745, 6.519, 23.852], [5.493, 2.564, 23.479], [5.491, 1.314, 21.893], [0.243, 1.269, 23.846], [2.044, 1.499, 19.772], [7.242, 8.96, 23.904], [5.558, 6.366, 14.358], [5.491, 6.562, 21.896], [7.233, 5.454, 20.162], [8.994, 2.564, 23.479], [1.993, 7.816, 23.483], [5.418, 3.048, 18.254], [3.711, 2.689, 20.041], [0.244, 5.154, 22.38], [5.495, 9.286, 22.087], [3.744, 5.153, 22.378], [7.244, 1.268, 23.85], [7.206, 9.534, 18.517], [7.244, 5.151, 22.378], [1.992, 6.566, 21.899], [1.994, 2.564, 23.475], [7.245, 10.402, 22.376], [3.743, 3.71, 23.903], [3.273, 9.467, 10.493], [9.068, 5.392, 18.31], [3.902, 9.469, 18.461], [3.7, 7.601, 13.841], [7.698, 9.77, 16.411], [1.949, 2.967, 18.239], [6.863, 4.836, 9.899], [8.055, 3.332, 10.627], [0.671, 5.358, 12.656], [9.012, 1.048, 16.308], [0.545, 9.447, 14.284], [6.77, 4.696, 16.513], [3.945, 1.733, 14.327], [3.068, 5.388, 13.836], [9.028, 8.207, 17.892], [6.966, 5.687, 13.275], [4.14, 3.723, 14.747], [9.644, 8.223, 15.187], [5.575, 0.262, 18.258], [7.874, 2.365, 15.384], [2.192, 6.606, 16.337], [7.288, 2.702, 19.9]]}, "structure_after_r2SCAN": {"cell_angstrom": [10.5, 10.5, 29.0], "elements": "Si O O O O Si Si O O O Si O Si O O Si Si O Si Si O O O O O O O Si O O Si O O O O O O O Si O Si Si O O Si O Si O O O O Si O O O O Si O O O Si O O Si O O Si O O Si Si Si O O O O Hf O O Hf Hf O O O O O Hf O O O O O Hf O O O Hf O O O O O O Hf O O Hf Hf Hf O O O O O Hf O O Hf Hf Hf O O Hf O O Hf O O O O Hf Hf O O Hf O Hf O Hf Hf O Hf Hf O O O In In O O In O O In In O O O O Ta In O O O Ta O", "tags": "1111101001001000110101010100110100111100100110101001001000011110010110111121112112111211121211222122111121221212211111122222212121221122221222221111111111111111111111", "positions_angstrom": [[1.104, 2.077, 12.662], [6.333, 5.725, 11.522], [1.019, 5.208, 15.374], [10.173, 8.873, 12.32], [0.543, 2.992, 11.407], [1.683, 9.349, 5.818], [9.322, 6.727, 9.594], [3.358, 4.165, 8.414], [4.925, 0.256, 5.576], [8.142, 7.154, 12.941], [9.61, 0.079, 6.003], [5.833, 0.377, 8.043], [3.832, 0.606, 13.237], [0.012, 7.313, 8.695], [5.95, 8.423, 5.246], [5.747, 9.278, 8.313], [7.298, 2.263, 9.652], [5.439, 5.665, 18.189], [7.364, 8.308, 6.091], [7.43, 2.94, 13.822], [2.105, 6.207, 7.662], [1.656, 5.007, 10.128], [8.967, 1.576, 5.825], [0.271, 0.968, 13.392], [4.511, 8.769, 7.367], [5.525, 8.613, 9.747], [7.072, 8.589, 7.674], [4.584, 9.181, 5.773], [5.159, 0.37, 12.321], [2.521, 1.134, 12.017], [1.116, 0.447, 8.123], [8.311, 4.266, 13.375], [8.209, 4.13, 6.515], [3.106, 8.949, 5.095], [8.58, 7.809, 10.48], [3.752, 4.953, 16.297], [5.986, 3.149, 9.146], [4.41, 7.624, 11.919], [8.014, 2.541, 6.747], [8.266, 6.064, 8.415], [8.686, 8.423, 12.045], [0.682, 6.831, 7.29], [0.907, 7.991, 6.212], [7.516, 9.562, 12.206], [4.149, 8.053, 10.441], [1.533, 2.036, 8.108], [6.771, 0.471, 11.964], [8.243, 2.182, 8.319], [1.652, 3.198, 13.719], [2.145, 10.183, 7.13], [6.48, 2.259, 6.339], [2.654, 0.439, 10.434], [10.131, 0.107, 7.56], [10.202, 5.732, 6.634], [7.415, 1.631, 12.873], [7.892, 6.78, 5.921], [8.597, 5.654, 6.865], [3.987, 2.076, 7.148], [8.492, 9.428, 5.683], [9.696, 5.398, 10.443], [1.492, 4.835, 13.863], [3.614, 6.711, 9.611], [6.953, 0.861, 10.397], [5.31, 1.259, 6.78], [0.48, 10.253, 5.124], [3.436, 1.648, 9.68], [3.064, 2.584, 8.346], [1.225, 0.143, 9.714], [3.152, 9.752, 13.746], [2.675, 5.5, 8.981], [8.533, 8.383, 16.033], [0.456, 4.625, 11.151], [6.004, 3.769, 13.676], [9.168, 2.938, 17.758], [2.023, 9.411, 21.838], [5.665, 8.233, 17.812], [5.708, 6.482, 16.294], [1.725, 7.66, 14.602], [9.022, 9.411, 21.836], [0.344, 9.621, 18.09], [1.945, 6.932, 19.543], [3.774, 9.085, 23.65], [3.67, 7.998, 19.506], [1.619, 7.987, 17.424], [7.347, 8.11, 19.688], [2.019, 1.439, 21.636], [0.261, 4.175, 18.36], [3.652, 5.514, 19.985], [3.888, 7.522, 15.953], [5.522, 4.16, 21.836], [7.27, 0.304, 19.991], [9.023, 4.163, 21.839], [5.557, 7.025, 19.597], [0.318, 0.29, 19.902], [3.772, 1.392, 23.59], [0.272, 6.644, 23.601], [3.774, 10.524, 22.12], [0.294, 5.524, 19.98], [7.273, 6.643, 23.596], [2.024, 4.163, 21.834], [9.023, 0.312, 18.132], [2.14, 0.11, 18.067], [3.829, 0.315, 20.008], [5.522, 1.725, 19.519], [0.275, 3.833, 23.649], [0.251, 8.09, 19.596], [5.522, 7.939, 23.226], [0.272, 10.526, 22.12], [7.3, 4.266, 18.083], [7.271, 3.833, 23.651], [1.913, 5.601, 17.96], [0.272, 9.087, 23.649], [9.02, 1.439, 21.639], [0.255, 2.837, 19.832], [3.749, 4.228, 18.35], [7.393, 7.299, 15.821], [0.22, 10.432, 16.139], [9.035, 1.716, 19.575], [9.025, 6.894, 19.476], [9.022, 7.939, 23.227], [9.024, 6.69, 21.642], [3.774, 6.643, 23.598], [5.522, 2.688, 23.226], [5.52, 1.438, 21.64], [0.272, 1.393, 23.592], [2.079, 1.601, 19.519], [7.271, 9.084, 23.65], [5.498, 6.364, 14.202], [5.52, 6.686, 21.642], [7.278, 5.569, 19.917], [9.023, 2.688, 23.225], [2.022, 7.94, 23.23], [5.442, 3.14, 18.008], [3.748, 2.792, 19.816], [0.273, 5.278, 22.127], [5.524, 9.41, 21.834], [3.774, 5.277, 22.125], [7.273, 1.392, 23.597], [7.231, 9.629, 18.278], [7.273, 5.275, 22.124], [2.021, 6.69, 21.645], [2.023, 2.688, 23.222], [7.274, 10.526, 22.123], [3.772, 3.834, 23.65], [3.269, 9.46, 10.459], [9.094, 5.477, 18.058], [3.934, 9.582, 18.172], [3.686, 7.643, 13.74], [7.742, 9.836, 16.169], [1.999, 3.056, 17.995], [6.924, 4.804, 9.882], [8.066, 3.277, 10.639], [0.611, 5.329, 12.6], [9.058, 1.11, 16.082], [0.569, 9.463, 14.133], [6.764, 4.788, 16.258], [3.937, 1.798, 14.262], [3.026, 5.367, 13.714], [9.023, 8.266, 17.668], [7.007, 5.705, 13.218], [4.202, 3.801, 14.623], [9.694, 8.217, 15.015], [5.613, 0.359, 17.997], [7.831, 2.424, 15.278], [2.187, 6.644, 16.157], [7.334, 2.814, 19.627]]}, "run_times": ["melt and quench of 2 cells with the learned potential PET-MAD, 64 runs (166 atoms): 2,047 to 6,101 s each on 4 vCPUs (AMD EPYC, Intel Xeon).", "r²SCAN relaxation, 128 runs (166 atoms): 127 to 1,337 s each on 16 vCPUs (AMD EPYC, Intel Xeon).", "HSE06 single point, 4 runs (166 atoms): 655 to 1,292 s each on 16 vCPUs (AMD EPYC, Intel Xeon)."]}